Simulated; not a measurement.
{"formula": "Zr4Co7Ga6", "space_group": "Im-3m", "property": "relaxed structure and formation energy", "method": {"name": "r²SCAN", "program": "dft", "known_error": "On magnetic metals in our tests, it missed measured formation enthalpies by 0.08 eV per atom and volumes by 2% on average. Its competing phases and elements may have used any of our builds. Put on one zero, their energies agreed within 0.13 meV per atom in nine of ten, but about one magnetic run in fifty ended in another state."}, "notes": ["A learned potential took the relaxation's first steps, and DFT finished it. No distortion of lower symmetry was looked for, except any that an order of spins or orbitals brings, so the crystal may be unstable against one.", "The hull is built from a list of measured and predicted phases of these elements, in the same method. Most of those were relaxed by a learned potential and then loosely by DFT, which in a few left the potential's cell as it was.", "In our tests the cohesive energies of 22 transition metals missed by 0.4 eV per atom on average, and a compound carries its elements' errors in proportion.", "The states at the Fermi level are averaged over about 0.1 eV.", "A label such as Co1 counts that element's sites, in the structure's order.", "The formation energy is relative to ω-Zr (lower in r²SCAN than its usual form), ferromagnetic fcc Co (lower in r²SCAN than its usual form) and α-Ga.", "Our list of phases has no other structure of this formula, so none was compared.", "r²SCAN puts the magnetic metals Cr, Fe and Co too low in energy beside many of their compounds, so one that has been made can seem unstable, most of all where that element is among its competing phases. In our tests, the formation energies of CoSb, Co₂P, Zr₂Co, HfCo₂, FeGe, FeSi and Cr₃Si lay about 0.1 to 0.2 eV per atom above measured ones, but those of Pt's alloys with Cr or Fe (CrPt₃, FePt, FePt₃ and Fe₃Pt) lay about as far below.", "A non-collinear magnetic order, of which none was calculated, may be lower.", "r²SCAN can give a metal moments that are too large, or that the real one lacks, and can choose the wrong order."], "caution": "Some of these results are doubtful; see the notes after them.", "structure": {"cell": {"a": 7.926}, "sites": [["Zr", "8c", 0.25, 0.25, 0.25], ["Co", "2a", 0, 0, 0], ["Co", "12d", 0.25, 0, 0.5], ["Ga", "12e", 0.3128, 0, 0]], "relaxed_in": "r²SCAN", "before_relaxation": {"source": "a calculated one from the Alexandria database", "space_group": "Im-3m", "cell": {"a": 7.927}, "sites": [["Zr", "8c", 0.25, 0.25, 0.25], ["Co", "2a", 0, 0, 0], ["Co", "12d", 0.25, 0, 0.5], ["Ga", "12e", 0.3152, 0, 0]]}}, "values": {"formation_energy_eV_per_atom": -0.39, "energy_above_hull_meV_per_atom": 59, "cohesive_energy_eV_per_atom": 4.68, "band_gap_eV": 0.0, "states_at_fermi_level_per_eV_per_atom": 0.55, "unenhanced_sommerfeld_coefficient_mJ_per_K2_per_mol_of_atoms": 1.29, "density_g_per_cm3": 7.98, "volume_Å3_per_atom": 14.65, "magnetic_order": "antiferromagnetic", "kind_of_order_is_decided_in_this_method": true, "net_moment_μB_per_formula_unit": 0.0, "dimensions_of_bonding": 3, "is_polar": false, "nearest_neighbours_Å": {"Co–Ga": 2.48, "Zr–Co": 2.8}, "neighbours": {"Zr": "6 Co at 2.80 Å and 6 Ga at 2.85 Å [distorted cuboctahedron]", "Co1": "6 Ga at 2.48 Å [octahedron]", "Co2": "4 Ga at 2.48 Å, 4 Co at 2.80 Å and 4 Zr at 2.80 Å [cuboctahedron]", "Ga": "5 Co at 2.48 Å and 4 Zr at 2.85 Å"}, "shortest_distances_of_other_pairs_Å": {"Ga–Ga": 2.97, "Zr–Zr": 3.96}, "lowest_mixture_of_other_formulas": [{"formula": "Co2ZrGa", "space_group": "Fm-3m", "share_of_atoms": 0.575, "formation_energy_eV_per_atom": -0.434, "structure_is_from": "the Materials Project"}, {"formula": "ZrCoGa2", "space_group": "I4mm", "share_of_atoms": 0.34, "formation_energy_eV_per_atom": -0.514, "structure_is_from": "the Materials Project"}, {"formula": "ZrCo6Ga6", "space_group": "Immm", "share_of_atoms": 0.085, "formation_energy_eV_per_atom": -0.286, "structure_is_from": "Alexandria"}], "energy_above_that_mixture_meV_per_atom": 59}, "notes_on_the_results": {"notes": ["The relaxed crystal is itself among the listed phases, one from Alexandria.", "In its magnetic order, a distortion strains the crystal by up to 0.4% and shifts atoms by up to 0.02 Å, which is averaged out in the structure that is given."]}, "run_times": {"relaxation_and_ground_state": ["The learned potential PET-OMat, first guess at the structure, which DFT may not use (17 atoms): 9 s on 4 vCPUs (AMD EPYC).", "r²SCAN single point, 2 runs (17 atoms, spin-polarised): 34 s (32 k-points) and 6.1 min (6×6×6 k-mesh, light settings) on 4 vCPUs.", "r²SCAN relaxation (17 atoms, 6×6×6 k-mesh, spin-polarised, 4 steps): 74 s on 4 vCPUs (Intel Xeon Platinum 8259CL).", "r²SCAN relaxation (34 atoms, 5×5×5 k-mesh, spin-polarised, 5 steps): 1.7 min on 16 vCPUs (AMD EPYC).", "r²SCAN single point, 2 runs (17 atoms, 6×6×6 k-mesh, light settings): 14 s and 29 s (spin-polarised) on 4 vCPUs (Intel Xeon).", "r²SCAN single point, 8 runs (17 atoms, 6×6×6 k-mesh, spin-polarised, light settings): 14 to 64 s each on 16 vCPUs, summing to 3.9 min.", "r²SCAN single point, 6 runs (spin-polarised): from 20 s (17 atoms, 6×6×6 k-mesh, light settings) to 8.2 min (34 atoms, 200 k-points) on 4 vCPUs, summing to 14 min.", "r²SCAN single point (34 atoms, 108 k-points, spin-polarised, light settings): 53 s on 16 vCPUs (AMD EPYC).", "r²SCAN single point with band energies (34 atoms, 200 k-points, bands at 91 k-points, spin-polarised): 2.6 min on 16 vCPUs (AMD EPYC).", "Together these used 4.0 vCPU-hours."]}}